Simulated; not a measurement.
{"formula": "MnNb2S6", "space_group": "C2/m", "property": "effective masses", "method": {"name": "r²SCAN+rVV10 without spin–orbit coupling or phonons, as the bare bands' conductivity masses, averaged over each edge's carriers at 300 K", "program": "The DFT code and BoltzTraP2 26.3.1", "known_error": "We have no test on magnets or on bands as narrow as its holes', whose masses depend strongly on the functional, and whose real carriers often hop as small polarons."}, "notes": ["A carrier's mass is the harmonic mean over directions.", "The distance to the next band is the least at one k-point, among the states within 0.1 eV of the edge.", "The masses are averaged over magnetic domains.", "The moments are held in their order, which a real crystal may have lost at 300 K. Another order, even of nearly the same energy, can halve or double a heavy mass.", "The remaining notes are on the crystal's structure and ground state.", "r²SCAN+rVV10 can choose the wrong magnetic order, or give one to a crystal that really has none."], "caution": "Some of these results are doubtful; see the notes after them.", "values": {"electron_mass_mₑ": 0.25, "electron_masses_by_direction_mₑ": {"along b": 0.1, "at 11° from the normal to the ab plane": 0.57, "at 11° from a": 2.5}, "electron_mass_within_layers_mₑ": 0.17, "electron_density_of_states_mass_mₑ": 0.71, "effective_density_of_conduction_states_at_300_K_per_cm3": 1.5e+19, "distance_to_the_next_conduction_band_of_its_spin_eV": 0.33, "hole_mass_mₑ": 4.6, "hole_masses_by_direction_mₑ": {"along b": 3.0, "at 20° from the normal to the ab plane": 4.3, "at 20° from a": 10}, "hole_mass_within_layers_mₑ": 3.6, "hole_density_of_states_mass_mₑ": 6.4, "effective_density_of_valence_states_at_300_K_per_cm3": 4.1e+20, "distance_to_the_next_valence_band_of_its_spin_eV": 0.01}, "structure": {"cell": {"a": 12.068, "b": 3.291, "c": 9.931, "beta": 117.37}, "sites": [["Mn", "2a", 0, 0, 0], ["Nb", "4i", 0.3208, 0, 0.7106], ["S", "4i", 0.0063, 0, 0.2331], ["S", "4i", 0.2121, 0, 0.1227], ["S", "4i", 0.3367, 0, 0.458]], "relaxed_in": "r²SCAN+rVV10", "starting_structure": "a calculated one from the Alexandria database"}, "ground_state": {"method": "r²SCAN+rVV10", "program": "dft", "energy_above_hull_meV_per_atom": 77, "magnetic_order": "antiferromagnetic"}, "notes_on_the_results": {"notes": ["The real crystal may be a metal, without these band edges.", "The magnetic cell is twice as large as the crystal's primitive cell. That folds the bands, so the next band can be the same one, brought from another wavevector.", "The remaining notes are on the crystal's structure and ground state.", "Calculated moments can open a gap as narrow as this crystal's in one that is really a metal, as r²SCAN's do in TaSe₂, though a real gap may also be wider."]}, "run_times": {"this_property": ["r²SCAN+rVV10 single point with band energies, 6 runs (18 atoms, 120 k-points, spin-polarised): from 16 s (bands at 2 k-points) to 80 s (bands at 268 k-points) on 16 vCPUs (AMD EPYC), summing to 5.7 min.", "BoltzTraP2, band interpolation and Boltzmann transport (18 atoms, 10 bands, 600 irreducible k-points): 8 s on 4 vCPUs (AMD EPYC).", "Together these used 91 vCPU-minutes."]}}